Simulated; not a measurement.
{"formula": "BaIr3Sn2", "space_group": "P6/mmm", "property": "Bader charges", "method": {"name": "r²SCAN, with Bader's analysis of the density", "program": "our DFT code", "known_error": "In our tests on over 100 crystals, our DFT code's and VASP's mean charges of an element differed by 0.01 e in the median, and by about 0.3 e at most, in perchlorates, where our DFT code's match a calculation with all the electrons."}, "notes": ["A Bader charge is not an oxidation state: in a salt it's usually smaller, and in an alloy it also counts how the atoms share the space.", "Our own script averages the atoms' charges, and gives any maximum of the density on a bond between two like atoms of a non-metal or metalloid to those atoms.", "Electrons between the atoms, as in an electride, count as an atom's unless the density has a maximum there.", "The values leave out spin–orbit coupling."], "structure": {"cell": {"a": 5.978, "c": 4.075}, "sites": [["Ba", "1a", 0, 0, 0], ["Ir", "3g", 0.5, 0, 0.5], ["Sn", "2c", "1/3", "2/3", 0]], "relaxed_in": "r²SCAN", "starting_structure": "a calculated one from the Alexandria database"}, "values": {"mean_charges_e": {"Ba": 1.31, "Ir": -0.88, "Sn": 0.67}, "mean_basin_volumes_Å3": {"Ba": 24.1, "Ir": 22.9, "Sn": 16.7}}, "ground_state": {"method": "r²SCAN", "program": "our DFT code", "energy_above_hull_meV_per_atom": 89, "magnetic_order": "none"}, "run_times": {"this_property": ["Our DFT code, r²SCAN single point with Bader charges (6 atoms, 972 k-points): 27 s on 4 vCPUs (Intel Xeon)."]}}